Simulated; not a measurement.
{"formula": "K2PdCl6", "space_group": "Fm-3m", "property": "lattice thermal conductivity", "of": {"temperature_K": 300}, "method": {"name": "harmonic phonons by finite displacements in r²SCAN", "program": "Our DFT code for the forces and phonopy 4.13 for the interpolation, with our own scripts for the force constants and sums", "known_error": "In our tests of r²SCAN, 11 of 136 crystals with a measured structure had an imaginary mode, and in 7 crystals whose lowest mode was at 20i to 73i cm⁻¹, VASP's lay within 9 cm⁻¹ of it."}, "notes": ["The remaining notes are on the crystal's structure and ground state.", "In our tests on compounds of Rh, Ir, Pd, Pt or Au with oxygen or a halogen, the gap in r²SCAN was typically 30 to 50% narrower than HSE06's, which may itself be too wide."], "caution": "Some of these results are doubtful; see the notes after them.", "structure": {"cell": {"a": 9.758}, "sites": [["K", "8c", 0.25, 0.25, 0.25], ["Pd", "4a", 0, 0, 0], ["Cl", "24e", 0.2385, 0, 0]], "relaxed_in": "r²SCAN", "starting_structure": "a measured one from the Crystallography Open Database"}, "values": {"conductivity_W_per_m_K": null}, "ground_state": {"method": "r²SCAN", "program": "our DFT code", "energy_above_hull_meV_per_atom": 0, "magnetic_order": "none"}, "notes_on_the_results": {"notes": ["No conductivity was calculated, since the Boltzmann equation needs every phonon to be real.", "There are imaginary modes at 3 of the 6 wavevectors that were calculated. The lowest calculated mode is 13i cm⁻¹ at Γ. It has 100% of its kinetic energy on Cl. Cl moves furthest. So the crystal would probably distort at 0 K, unless zero-point motion prevents it. Heat can make such a structure stable, which harmonic phonons can't show."]}, "run_times": {"this_property": ["Our DFT code, r²SCAN single point, 5 runs (9 atoms, 128 k-points): 10 to 29 s each on 4 vCPUs (AMD EPYC), summing to 2.0 min.", "Our DFT code, r²SCAN single point, 18 runs: from 14 s (18 atoms, 64 k-points) to 41 s (36 atoms, 32 k-points) on 16 vCPUs (AMD EPYC), summing to 8.3 min.", "Our DFT code, r²SCAN DFPT permittivity and Born charges with their ground state (9 atoms, 5×5×5 k-mesh, further k-points of its own for the field's response): 10 s on 16 vCPUs (AMD EPYC).", "phonopy, phonon spectrum and thermal properties from given force constants (9 atoms): 3 s on 4 vCPUs (AMD EPYC).", "phonopy, phonon density of states from given force constants (9 atoms): 3 s on 4 vCPUs (AMD EPYC).", "Together these used 2.4 vCPU-hours."]}}